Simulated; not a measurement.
{"formula": "Ba2SmSbO6", "space_group": "Fm-3m", "property": "electronic permittivity and Born charges", "method": {"name": "HSE06 perturbation theory, with the ions held, on the structure from r²SCAN", "program": "our DFT code", "known_error": "In our tests of HSE06 on 19 crystals without moments, the electronic permittivity was typically 2% from the measured one, and at worst 35% too low, but no tested crystal had 4f in the core."}, "notes": ["The indices and the reflectance, at normal incidence, hold well below the gap and above the vibrations, and the polarisability is by Clausius and Mossotti's relation.", "Tensors have x along a and y in the plane of a and b, and a Born tensor is that of the atom at its site's listed position, with a row for each direction of the field.", "The values leave out spin–orbit coupling.", "The remaining notes are on the crystal's structure and ground state.", "Sm is calculated as trivalent, with its 4f electrons held in the core, so their moment and levels are left out. Its PAW file is pslibrary's, regenerated with an added f projector that was set by agreement with VASP.", "Sm's empty 4f level may really lie below the conduction band, and narrow the gap.", "The gap in r²SCAN is usually too narrow, unless a real 4f level lies inside it.", "The ground state's values with spin–orbit coupling are our DFT code's without it, plus the changes that VASP finds in r²SCAN, since our DFT code can't add it with our PAW files that hold 4f electrons in the core."], "caution": "Some of these results are doubtful; see the notes after them.", "values": {"electronic_permittivity": 3.83, "refractive_index": 1.96, "principal_refractive_indices": [1.957, 1.957, 1.957], "birefringence": 0.0, "reflectance_below_the_gap": 0.105, "electronic_polarisability_Å3_per_formula_unit": 18.0, "electronic_permittivity_tensor": [[3.83, 0, 0], [0, 3.83, 0], [0, 0, 3.83]], "born_charges_e": [{"site": "Ba", "mean": 2.72}, {"site": "Sm", "mean": 4.31}, {"site": "Sb", "mean": 5.0}, {"site": "O", "mean": -2.46, "tensor": [[-3.45, 0, 0], [0, -1.96, 0], [0, 0, -1.96]]}]}, "structure": {"cell": {"a": 8.537}, "sites": [["Ba", "8c", 0.25, 0.25, 0.25], ["Sm", "4a", 0, 0, 0], ["Sb", "4b", 0.5, 0.5, 0.5], ["O", "24e", 0.267, 0, 0]], "relaxed_in": "r²SCAN", "starting_structure": "a measured one from the Crystallography Open Database"}, "ground_state": {"method": "r²SCAN", "program": "our DFT code", "energy_above_hull_meV_per_atom": 0, "magnetic_order_without_4f_moments": "none"}, "notes_on_the_results": {"notes": ["The structure's stability wasn't tested in HSE06. In r²SCAN a vibration at Γ is imaginary, at 76i cm⁻¹."]}, "run_times": {"this_property": ["Our DFT code, HSE06 single point (10 atoms, 16 k-points): 11 s on 16 vCPUs (AMD EPYC).", "Our DFT code, HSE06 DFPT permittivity and Born charges with their ground state (10 atoms, 16 k-points, 32-point k-mesh for the field's response in a reduced basis, 384-point k-mesh for the sum of the electric susceptibility, 2×2×2 k-mesh for the exact exchange in that response): 4.8 min on 16 vCPUs (AMD EPYC).", "Together these used 80 vCPU-minutes."]}}